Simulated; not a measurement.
{"formula": "Ca3LaRhO6", "space_group": "R-3c", "property": "lattice thermal conductivity", "of": {"temperature_K": 600}, "method": {"name": "the phonons' Boltzmann equation with three-phonon, four-phonon and isotope scattering, and wave-like tunnelling between branches, on forces from r²SCAN", "program": "The DFT code, phono3py 4.13 and FourPhonon 1.3, with our own scripts for the force constants", "known_error": "In our tests near 300 K, some in PBEsol, crystals that were too anharmonic for this method or had imaginary modes came out at 0.3 to 4 times the measured value."}, "notes": ["The crystal is taken as perfectly ordered, and any mixing of its elements on one kind of site, as in a solid solution, would usually lower the conductivity, and greatly if their masses differ widely.", "Wavevectors q are in the reciprocal axes of the conventional cell.", "The remaining notes are on the crystal's structure and ground state.", "In our tests on compounds of Rh, Ir, Pd, Pt or Au with oxygen or a halogen, the gap in r²SCAN was typically 30 to 50% narrower than HSE06's, which may itself be too wide."], "caution": "Some of these results are doubtful; see the notes after them.", "values": {"conductivity_W_per_m_K": null}, "structure": {"cell": {"a": 9.388, "c": 11.453}, "sites": [["Ca", "18e", 0.3717, 0, 0.25], ["La", "6a", 0, 0, 0.25], ["Rh", "6b", 0, 0, 0], ["O", "36f", 0.0356, 0.1974, 0.3973]], "relaxed_in": "r²SCAN", "starting_structure": "a guess, made by putting other elements into a known structure and scaling its cell"}, "ground_state": {"method": "r²SCAN", "program": "dft", "energy_above_hull_meV_per_atom": 104, "magnetic_order": "none"}, "notes_on_the_results": {"notes": ["The conductivity isn't settled, since at 600 K the calculated widths of its phonons are on average 9.0% of their frequencies, and we trust this perturbation theory only up to 8%. The fitted force constants give no imaginary phonon.", "The solution itself came to 1.37 W/(m K), as a mean over directions. That and the figures below may be far off, and count as no values. In our tests, crystals that were too anharmonic mostly came out at 0.4 to 0.9 times their measured conductivities, but CuI at 4 times. The force constants were fitted to the forces in 64 randomly displaced supercells, with Born charges found by perturbation theory with r²SCAN.", "By direction, the solution came to 1.22 W/(m K) in the plane of a and b, and 1.66 along c.", "The heat capacity is 2.98 MJ/(m³ K). In displacements as large as classical thermal motion's, the cubic forces are 21% of the harmonic ones. The strongest bonds set that figure, which says little of a loosely held atom. Over all the modes, most of which carry little heat, the phonons' widths are on average 9.0% of their frequencies. Four-phonon collisions make 23% of the scattering of those that carry the heat.", "Half of the heat is carried by phonons below 80 cm⁻¹, and nine tenths below 386, in a spectrum that reaches 597. Half is carried by free paths of over 1.7 nm, in modes that hold 2.5% of the heat capacity. Half is carried by phonons that are faster than 2.1 km/s, and half by those that live longer than 0.89 ps. These medians follow whichever modes still carry the heat, so more scattering can raise them.", "By frequency, in steps of 100 cm⁻¹ from zero, the shares of the heat are 60, 18, 8, 4, 4 and 6%. By branch, counted from the lowest at each wavevector, the first 6 carry 17, 14, 13, 4, 15 and 1%, and the other 60 together 36%.", "These are the 8 modes with the largest shares of the heat on this mesh of 375 wavevectors, each with its number of equivalent wavevectors, its frequency, speed and lifetime, and their joint share: branch 1 at q = (1/5, 0, 0), ×6, 19 cm⁻¹, 2.6 km/s, 5.9 ps, 2.9%; branch 3 at q = (1/5, 0, 0), ×6, 42 cm⁻¹, 4.4 km/s, 2.0 ps, 2.8%; branch 3 at q = (0, 0, 1/5), ×2, 41 cm⁻¹, 6.9 km/s, 3.4 ps, 2.7%; branch 2 at q = (1/5, 0, 1/5), ×6, 30 cm⁻¹, 3.1 km/s, 4.1 ps, 2.2%; branch 2 at q = (0, 1/5, 1/5), ×6, 31 cm⁻¹, 3.1 km/s, 3.6 ps, 2.0%; branch 2 at q = (1/5, 0, 0), ×6, 24 cm⁻¹, 3.0 km/s, 2.9 ps, 1.9%; branch 5 at q = (1/5, 0, 1/5), ×6, 67 cm⁻¹, 5.0 km/s, 1.2 ps, 1.8%; branch 5 at q = (0, 1/5, 2/5), ×6, 90 cm⁻¹, 5.7 km/s, 1.2 ps, 1.7%. The modes nearest Γ also stand for the longer waves that the mesh misses, so their shares, and those of the lowest frequencies, depend on the mesh. The four-phonon rates are sampled at random, so the lifetime and share of a mode that is scattered mostly that way can be far off.", "It would be 16% higher without four-phonon scattering, the same with one isotope of each element, and the same by relaxation times, which treat every collision as resisting the flow. Tunnelling between modes gives 54% of it, or 0.74 W/(m K), which is left out of the shares of the heat above. Our own correction for the longest sound waves, which phono3py's mesh samples poorly, gives 4% of the conductivity. In grains of 100 nm, whose walls scatter every phonon, it is 1.34 W/(m K), or 98% as much. That includes 0.74 W/(m K) of tunnelling, which was calculated again with the walls' scattering added to the modes' widths. Of the heat in those grains, tunnelling aside, half is carried below 81 cm⁻¹ and nine tenths below 396, and the lowest three branches carry 43%. With tunnelling, the conductivity within such a grain is 1.20 W/(m K) along a, 1.20 along b and 1.62 along c. Tunnelling isn't calculated again for the mean values without four-phonon scattering and with one isotope of each element, but is held at 0.74 W/(m K).", "By the fitted force constants, the lowest optical mode at Γ is 50 cm⁻¹, moving the atoms mostly perpendicular to c, with 74% of its kinetic energy on La, 14% on O and 12% on Ca; and the lowest mode of the waves that double the cell, at q = (1/2, 0, 1/2), is 44 cm⁻¹, moving the atoms mostly perpendicular to c, with 54% of its kinetic energy on La, 22% on Ca and 16% on O. A mode can be low because its atoms are heavy, so these shares needn't show which atom is held most loosely.", "At 600 K its phonons are strongly damped. Heat then also shifts their frequencies, which is left out, and can change the value by a third or more.", "A separate calculation of its harmonic spectrum, by frozen waves, found no imaginary mode at its own wavevectors."]}, "run_times": {"this_property": ["Drawing of randomly displaced supercells: 2 s on 4 vCPUs (AMD EPYC).", "r²SCAN single point, 62 runs: from 8 s (88 atoms, 4 k-points) to 32 s (110 atoms, 2×2×2 k-mesh) on 16 vCPUs, summing to 18 min.", "r²SCAN single point, 6 runs (66 atoms, 4 k-points): 17 to 25 s each on 4 vCPUs (AMD EPYC), summing to 1.9 min.", "r²SCAN DFPT permittivity and Born charges with their ground state (22 atoms, 54 k-points, further k-points of its own for the field's response): 19 s on 16 vCPUs (AMD EPYC).", "phono3py and FourPhonon, phonon Boltzmann transport with three-phonon scattering and randomly sampled four-phonon processes, after a fit of force constants to given forces (22 atoms, 375 three-phonon q-points): 7.6 min on 16 vCPUs (AMD EPYC).", "Together these used 6.9 vCPU-hours."]}}